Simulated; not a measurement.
{"formula": "La2Pt4Ga3Bi", "space_group": "P-4m2", "property": "orbital make-up of the electronic states", "method": {"name": "r²SCAN, with Löwdin's projections of the states", "program": "our DFT code", "known_error": "In our tests on 61 crystals, our DFT code and VASP agreed within 0.05 eV on a centre and 1 point on a share nine times in ten, but another choice of orbitals often changes a share by 10 to 60% of itself, and typically moves a centre by 0.1 eV, or by 0.3 for an early metal's d and 0.7 for a metal's p."}, "notes": ["Our DFT code projects the states on free atoms' orbitals, made orthogonal by Löwdin's method, and our own script averages over energy, so counts and shares are approximate.", "A shell's centre is the mean energy of the middle 80% of its filled states, over all its element's atoms, and its marks are the means around their 10% and 90% points. Its count includes its share of the bonds, so a formally empty shell has one too.", "Energies are from the Fermi level, and states are counted down to −12 eV, or −17 for La 5d, Ga 4s, Ga 4p, Bi 6s and Bi 6p. A shell may have gaps between its marks, so its centre is a mean and needn't be a level. Weight in a distant band can pull a mark far out, and the centre too.", "Densities of states are of both spins, and are converged to about 5%, except beside narrow peaks and in dips. Those at the Fermi level are averaged over about 0.1 eV, so beside a steep edge they take in its tail.", "The rest of the states lies in shells that aren't named, such as most elements' outer s, or in no orbital, as between the atoms. Most metals' empty p shells aren't projected on, so their neighbours' counts and shares take in part of that weight.", "The d shell of La is wide enough to take in part of the neighbours' states, so its weight in the filled states and at the Fermi level can be too high.", "The f shell of La is empty in the free atom, so its count is mixed in from other states, and its weight in the filled states and at the Fermi level depends much on the projection.", "These states are calculated without spin–orbit coupling, which would split Bi 6p and Pt 5d."], "structure": {"cell": {"a": 4.444, "c": 10.56}, "sites": [["La", "2g", 0, 0.5, 0.2373], ["Pt", "1a", 0, 0, 0], ["Pt", "1b", 0.5, 0.5, 0], ["Pt", "2g", 0, 0.5, 0.6509], ["Ga", "1c", 0.5, 0.5, 0.5], ["Ga", "2g", 0, 0.5, 0.8838], ["Bi", "1d", 0, 0, 0.5]], "relaxed_in": "r²SCAN", "starting_structure": "a calculated one from the Alexandria database"}, "values": {"filled_shells": {"La 5d": {"electrons_per_atom": 2.0, "centre_eV": -2.83, "lower_mark_eV": -7.0, "upper_mark_eV": -0.3}, "La 4f": {"electrons_per_atom": 0.2, "centre_eV": -2.12, "lower_mark_eV": -4.7, "upper_mark_eV": -0.3}, "Pt 5d": {"electrons_per_atom": 9.0, "centre_eV": -3.53, "lower_mark_eV": -5.1, "upper_mark_eV": -2.0}, "Ga 4s": {"electrons_per_atom": 1.2, "centre_eV": -6.8, "lower_mark_eV": -8.7, "upper_mark_eV": -1.6}, "Ga 4p": {"electrons_per_atom": 2.1, "centre_eV": -3.35, "lower_mark_eV": -6.4, "upper_mark_eV": -0.5}, "Bi 6s": {"electrons_per_atom": 1.6, "centre_eV": -11.6, "lower_mark_eV": -12.7, "upper_mark_eV": -4.0}, "Bi 6p": {"electrons_per_atom": 3.1, "centre_eV": -4.01, "lower_mark_eV": -7.2, "upper_mark_eV": -0.8}}, "states_at_the_fermi_level_per_eV_per_atom": 0.5, "mean_states_per_eV_per_atom_in_ranges_from_the_fermi_level": {"−1.5 to 0 eV": 0.47, "−0.3 to 0 eV": 0.51, "0 to 0.3 eV": 0.52, "0 to 1.5 eV": 0.51}, "shares_at_the_fermi_level_percent": {"La 5d": 27, "Ga 4p": 26, "Pt 5d": 24, "Bi 6p": 6, "Ga 4s": 5, "La 4f": 3, "Bi 6s": 1, "the rest": 8}, "states_at_the_fermi_level_per_eV_per_atom_of_its_element": {"La 5d": 0.69, "La 4f": 0.076, "Pt 5d": 0.3, "Ga 4s": 0.079, "Ga 4p": 0.44, "Bi 6s": 0.046, "Bi 6p": 0.29}}, "ground_state": {"method": "r²SCAN", "program": "our DFT code", "energy_above_hull_meV_per_atom": 69, "magnetic_order": "none"}, "notes_on_the_results": {"notes": ["Within 1.5 eV of the Fermi level the density of states, per eV and atom and averaged over about 0.1 eV, is highest (0.62) at +0.35 eV. Within 1.5 eV of the Fermi level it is lowest (0.32) at the upper end of that range."]}, "run_times": {"this_property": ["Our DFT code, r²SCAN single point with density of states (10 atoms, 256 k-points, 1,575-point k-mesh for the density of states): 49 s on 16 vCPUs (AMD EPYC)."]}}